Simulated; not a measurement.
{"formula": "Ti3AgZn4", "space_group": "Pmmm", "property": "magnetic ground state among collinear orders", "method": {"name": "r²SCAN", "program": "dft", "known_error": "On metals with no moment on V to Ni or in an f shell in our tests, it told rightly whether a magnet has a net moment or is an antiferromagnet in 4 of 7, gave moments to 7 of 18 that have no magnetic order, and made weak magnets' moments several times too large. Its competing phases and elements may have used any of our builds. Put on one zero, their energies agreed within 0.13 meV per atom in nine of ten, but about one magnetic run in fifty ended in another state."}, "notes": ["The moments are spins alone, and a site's is that within a sphere whose radius is about 0.4 of its atom's shortest bond.", "A label such as Ti1 counts that element's sites, in the structure's order.", "r²SCAN can give a metal moments that are too large, or that the real one lacks, and can choose the wrong order."], "caution": "Some of these results are doubtful; see the notes after them.", "values": {"magnetic_order": "antiferromagnetic", "kind_of_order_is_decided_in_this_method": true, "net_moment_μB_per_formula_unit": 0.0, "site_moments_μB": {"Ti1": [0.74, -0.74], "Ti2": [0.57, -0.57]}, "list_of_orders": [{"order": "the ground state's order (spins opposed in none of the Ti1–Ti2 pairs at 3.07 Å, all of the Ti1–Ti1 pairs at 3.21 Å, none of the Ti2–Ti2 pairs at 4.28 Å, none of the Ti1–Ti1 pairs at 4.40 Å and all of the Ti2–Ti2 pairs at 4.46 Å)", "energy_meV_per_magnetic_atom": -9.0}, {"order": "spins opposed in none of the Ti1–Ti2 pairs at 3.07 Å, all of the Ti1–Ti1 pairs at 3.21 Å, none of the Ti2–Ti2 pairs at 4.28 Å, none of the Ti1–Ti1 pairs at 4.40 Å and none of the Ti2–Ti2 pairs at 4.46 Å", "energy_meV_per_magnetic_atom": -6.1}, {"order": "spins opposed in half of the Ti1–Ti2 pairs at 3.07 Å, none of the Ti1–Ti1 pairs at 3.21 Å, none of the Ti2–Ti2 pairs at 4.28 Å, all of the Ti1–Ti1 pairs at 4.40 Å and none of the Ti2–Ti2 pairs at 4.46 Å (0.3 to 0.6 μB on Ti)", "energy_meV_per_magnetic_atom": -5.7}, {"order": "parallel spins (0.2 to 0.6 μB on Ti)", "energy_meV_per_magnetic_atom": 0}]}, "structure": {"cell": {"a": 3.272, "b": 4.366, "c": 8.672}, "sites": [["Ti", "1a", 0, 0, 0], ["Ti", "2r", 0, 0.5, 0.245], ["Ag", "1c", 0, 0, 0.5], ["Zn", "1f", 0.5, 0.5, 0], ["Zn", "1h", 0.5, 0.5, 0.5], ["Zn", "2s", 0.5, 0, 0.2553]], "relaxed_in": "r²SCAN", "starting_structure": "a calculated one from the Alexandria database"}, "ground_state": {"method": "r²SCAN", "program": "dft", "energy_above_hull_meV_per_atom": 102}, "notes_on_the_results": {"notes": ["By their coarse meshes of k-points, the list's energies can be several meV off.", "Spins are parallel out to 3.05 Å, and opposed in all of the Ti1–Ti1 pairs at 3.27 Å and in all of the Ti2–Ti2 pairs at 3.27 Å.", "This is the lowest state found from 17 collinear starts. The list's distances and energies, per Ti, are from rougher runs with fewer k-points, on the structure relaxed from parallel spins. With the two compared states relaxed and with the full k-points, this state lies 10.3 meV per Ti below parallel spins. The list leaves out further states, from −5.0 up."]}}